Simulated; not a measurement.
{"formula": "Sc5Ge3", "space_group": "P6_3/mcm", "property": "relaxed structure and ground state", "method": {"name": "HSEsol", "program": "dft", "in_general": "The crystal is relaxed with density functional theory in a plane-wave PAW code, using HSEsol, a hybrid of PBEsol with a quarter of exact exchange at short range, with spin. DFT starts from a learned potential's guess (PET-MAD or PET-OMat) where that lies near the starting structure, and from the starting structure too where the guess goes far. A few collinear magnetic orders are tried wherever a moment survives, and the relaxation keeps the starting symmetry unless such an order lowers it. All this is at 0 K, for perfectly ordered crystals, without zero-point energy, spin–orbit coupling, a Hubbard U or long-range dispersion forces. Here r²SCAN relaxes each crystal first and searches its magnetic orders. HSEsol then relaxes it again on a coarser k-mesh, and its energy is corrected to the usual mesh by the change that r²SCAN shows between the two. In HSE06, where we tested it, that leaves an error of about 2 meV per atom in an insulator, and up to 20 in a metal. Where both functionals give a crystal no moments and a gap of over 0.15 eV, and r²SCAN shows that the coarser mesh displaces its structure, that is corrected in the same way.", "caveats": ["HSEsol keeps HSE06's screening length, which HSE06's authors chose partly by its agreement with 13 solids' measured band gaps."]}, "notes": ["HSEsol began from r²SCAN's result, and ran on a coarser k-mesh. Its energy is corrected to the usual mesh by the change that r²SCAN shows between the two, which in a metal leaves it uncertain by 5 to 20 meV per atom."], "values": {"volume_Å3_per_atom": 19.56, "density_g_per_cm3": 4.7, "formation_energy_eV_per_atom": -0.959, "band_gap_eV": 0.0, "magnetic_order": "none"}, "structure": {"cell": {"a": 7.868, "c": 5.837}, "sites": [["Sc", "4d", "1/3", "2/3", 0], ["Sc", "6g", 0.2403, 0, 0.25], ["Ge", "6g", 0.6062, 0, 0.25]], "relaxed_in": "HSEsol", "starting_structure": "a calculated one from the Materials Project", "before_relaxation": {"space_group": "P6_3/mcm", "cell": {"a": 7.943, "c": 5.912}, "sites": [["Sc", "4d", "1/3", "2/3", 0], ["Sc", "6g", 0.2408, 0, 0.25], ["Ge", "6g", 0.6067, 0, 0.25]]}}, "notes_on_the_results": {"notes": ["Relaxed Sc₅Ge₃: space group P6_3/mcm, 16 atoms in the primitive cell, 19.56 Å³ per atom, 4.70 g/cm³", "Neighbours: Sc1 has 6 Ge at 2.83 Å and 8 Sc (2 at 2.92 and 6 at 3.39 Å). Sc2 has 5 Ge (2 at 2.71, 1 at 2.88 and 2 at 3.16 Å) and 10 Sc (2 at 3.27, 4 at 3.39 and 4 at 3.48 Å). Ge has 9 Sc at 2.71 to 3.16 Å. The shortest Ge–Ge distance is 3.36 Å.", "Formation energy: −0.959 eV per atom, from hcp Sc (space group P6_3/mmc, ferromagnetic in the lowest state that our search found in HSEsol, unlike the real metal) and Ge (space group Fd-3m).", "Magnetism: no moments. No lower state with moments came from a search in r²SCAN.", "r²SCAN had relaxed the crystal to 20.12 Å³ per atom.", "Band gap (HSEsol): none, so it is a metal."]}, "run_times": {"this_calculation": ["r²SCAN single point, 9 runs (16 atoms): from 14 s (80 k-points) to 61 s (150 k-points, spin-polarised, light settings) on 4 vCPUs, summing to 5.6 min.", "r²SCAN single point, 5 runs: from 6 s (16 atoms, 150 k-points, light settings) to 38 s (32 atoms, 108 k-points, spin-polarised, light settings) on 16 vCPUs, summing to 87 s.", "r²SCAN single point (16 atoms, 150 k-points, spin-polarised, light settings): 3 s on one H100 GPU.", "r²SCAN relaxation (16 atoms, 175 k-points, 5 steps): 30 s on 4 vCPUs (Intel Xeon Platinum 8259CL).", "HSEsol relaxation (16 atoms, 80 k-points, 6 steps): 17 min on 16 vCPUs (Intel Xeon).", "Together these used 5.3 vCPU-hours and 3 s of an H100."]}}